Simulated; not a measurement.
{"formula": "TlInGe2Br8", "space_group": "P-1", "property": "orbital make-up of the electronic states", "method": {"name": "r²SCAN+rVV10, with Löwdin's projections of the states", "program": "our DFT code", "known_error": "In our tests on 61 crystals, our DFT code and VASP agreed within 0.05 eV on a centre and 1 point on a share nine times in ten, but another choice of orbitals often changes a share by 10 to 60% of itself, and typically moves a centre by 0.1 eV, or by 0.3 for an early metal's d and 0.7 for a metal's p."}, "notes": ["Our DFT code projects the states on free atoms' orbitals, made orthogonal by Löwdin's method, and our own script averages over energy, so counts and shares are approximate.", "A shell's centre is the mean energy of the middle 80% of its filled states, over all its element's atoms, and its marks are the means around their 10% and 90% points. Its count includes its share of the bonds, so a formally empty shell has one too.", "Energies are from the valence-band top, and states are counted down to −17 eV. A shell may have gaps between its marks, so its centre is a mean and needn't be a level. Weight in a distant band can pull a mark far out, and the centre too.", "The shares of the highest filled and the lowest empty state are means over any states that are degenerate with them. Those within 0.3 eV can differ, since a flatter band nearby can outweigh that state.", "The rest of the states lies in shells that aren't named, such as most elements' outer s, or in no orbital, as between the atoms.", "These states are calculated without spin–orbit coupling, which would split Br 4p, In 5p and Tl 6p.", "The remaining notes are on the crystal's structure and ground state.", "Without spin–orbit coupling, the gap in r²SCAN+rVV10 of a halide of Tl or Pb is typically about 10% too narrow."], "structure": {"cell": {"a": 6.231, "b": 7.52, "c": 8.388, "alpha": 91.72, "beta": 103.1, "gamma": 96.96}, "sites": [["Tl", "1a", 0, 0, 0], ["In", "1b", 0, 0, 0.5], ["Ge", "2i", 0.4693, 0.6278, 0.2498], ["Br", "2i", 0.1378, 0.7053, 0.3715], ["Br", "2i", 0.2241, 0.2241, 0.3507], ["Br", "2i", 0.2575, 0.6226, 0.9667], ["Br", "2i", 0.3649, 0.0429, 0.7644]], "relaxed_in": "r²SCAN+rVV10", "starting_structure": "a calculated one from the Alexandria database"}, "values": {"filled_shells": {"Tl 6s": {"electrons_per_atom": 2.0, "centre_eV": -3.43, "lower_mark_eV": -4.6, "upper_mark_eV": -0.5}, "Tl 6p": {"electrons_per_atom": 0.8, "centre_eV": null, "lower_mark_eV": null, "upper_mark_eV": -1.1}, "In 5s": {"electrons_per_atom": 0.9, "centre_eV": -6.05, "lower_mark_eV": -13.7, "upper_mark_eV": -4.1}, "In 5p": {"electrons_per_atom": 1.5, "centre_eV": null, "lower_mark_eV": null, "upper_mark_eV": -2.1}, "Ge 4s": {"electrons_per_atom": 1.9, "centre_eV": -5.82, "lower_mark_eV": -9.4, "upper_mark_eV": -0.4}, "Ge 4p": {"electrons_per_atom": 1.7, "centre_eV": null, "lower_mark_eV": null, "upper_mark_eV": -0.6}, "Br 4p": {"electrons_per_atom": 5.3, "centre_eV": -1.78, "lower_mark_eV": -4.0, "upper_mark_eV": -0.5}}, "shares_within_0.3_eV_of_the_valence_band_top_percent": {"Br 4p": 75, "Ge 4s": 12, "Ge 4p": 8, "Tl 6s": 4, "the rest": 1}, "shares_within_0.3_eV_of_the_conduction_band_bottom_percent": {"In 5s": 38, "Br 4p": 35, "Ge 4p": 17, "Tl 6p": 1, "Ge 4s": 1, "the rest": 7}, "shares_of_the_highest_filled_state_percent": {"Br 4p": 74, "Ge 4s": 12, "Ge 4p": 7, "Tl 6s": 5, "the rest": 1}, "shares_of_the_lowest_empty_state_percent": {"In 5s": 36, "Br 4p": 32, "Ge 4p": 22, "Tl 6p": 3, "Ge 4s": 1, "the rest": 7}}, "ground_state": {"method": "r²SCAN+rVV10", "program": "our DFT code", "energy_above_hull_meV_per_atom": 55, "magnetic_order": "none"}, "notes_on_the_results": {"notes": ["Part of Tl 6p lies far down, among the s bands, which pull its lower mark down to −14.6 eV, and can pull its centre too, which comes out at −4.32 eV, so neither is given as a value.", "Part of In 5p lies far down, among the s bands, which pull its lower mark down to −14.5 eV, and can pull its centre too, which comes out at −6.72 eV, so neither is given as a value.", "Part of Ge 4p lies far down, among the s bands, which pull its lower mark down to −12.9 eV, and can pull its centre too, which comes out at −3.42 eV, so neither is given as a value."]}, "run_times": {"this_property": ["Our DFT code, r²SCAN+rVV10 single point with density of states (12 atoms, 48 k-points, 504-point k-mesh for the density of states): 76 s on 16 vCPUs (Intel Xeon)."]}}